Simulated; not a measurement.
{"formula": "AuGaCl5", "space_group": "C2/c", "property": "optical response and colour of a metal", "method": {"name": "r²SCAN+rVV10", "program": "dft", "known_error": "In our tests on 21 metals, its reflectance near 633 nm missed the measured one by 4 percentage points in the median, but by 19 to 28 in copper, TiN and AuAl₂, and in an earlier test by 38 in VN."}, "notes": ["The spectrum is that of independent particles, without local fields or spin–orbit coupling. The free electrons' damping isn't calculated, but taken as 0.1 eV. The transitions between bands are smeared by 0.1 eV, and their lifetimes, which would smooth peaks and dips, are left out.", "A reflectance is a flat surface's at normal incidence, and the colour is that of its mirror reflection in daylight. They and ε are means over polarisations. The film is free-standing and has that mean ε, and the sunlight is AM1.5G. The sphere is far smaller than the wavelength, and a value for a range is a mean over photon energy. The dip is the lowest clear local minimum from 390 to 750 nm, and its place is only rough.", "The lowest plasmon is taken as the first energy at which ε₁ rises through zero with an ε₂ under 2, or under 5 if that zero is sharp. The strongest peak of energy loss can lie far higher."], "caution": "Some of these results are doubtful; see the notes after them.", "structure": {"cell": {"a": 8.95, "b": 9.998, "c": 9.004, "beta": 113.62}, "sites": [["Au", "4c", 0.25, 0.25, 0], ["Ga", "4e", 0, 0.1914, 0.25], ["Cl", "4e", 0, 0.7204, 0.25], ["Cl", "8f", 0.1161, 0.3495, 0.1494], ["Cl", "8f", 0.1674, 0.0798, 0.448]], "relaxed_in": "r²SCAN+rVV10", "starting_structure": "a calculated one from the Alexandria database"}, "values": {"unscreened_plasma_energy_of_free_electrons_eV": 2.05, "least_unscreened_plasma_energy_over_polarisations_eV": 0.04, "polarisation_of_plasmon_and_onset": "in the direction in which the crystal conducts best", "lowest_plasmon_eV": 2.09, "interband_onset_eV": null, "width_of_clear_window_above_plasmon_eV": 1.19, "reflectance_percent": {"450 nm": 8, "550 nm": 9, "633 nm": 17, "650 nm": 19}, "permittivity_at_633_nm": {"ε1": 2.4, "ε2": 0.48}, "dip_in_reflectance": {"wavelength_nm": 500, "reflectance_percent": 8}, "interband_ε2": {"0.5 eV": 0.17, "0.75 eV": 0.04, "1 eV": 0.02, "1.25 eV": 0.02, "1.5 eV": 0.2, "2 eV": 0.41, "3 eV": 0.29, "5 eV": 1.4}, "colour_CIELAB": {"L*": 39, "a*": 13, "b*": 7, "C*": 15}, "sunlight_absorbed_by_an_opaque_piece_percent": 75, "daylight_through_a_10_nm_film_percent": 94, "width_of_hyperbolic_range_eV": 1.52, "absorption_of_a_small_sphere_in_water_um2_per_um3": {"400 to 700 nm": 4.3, "700 to 1350 nm": 16}, "mean_interband_ε2_from_800_to_2500_nm": 0.06}, "ground_state": {"method": "r²SCAN+rVV10", "program": "dft", "energy_above_hull_meV_per_atom": 35, "magnetic_order": "none"}, "notes_on_the_results": {"notes": ["The free electrons' plasma energy is 2.05 eV (3.5 at 55° from c, 0.7 at 31° from a and 0.0 along b). The plasmon is given for light polarised in the direction in which the crystal conducts best. With the transitions between bands, the lowest plasmon lies at 2.09 eV, where that polarisation's ε₁ rises through zero and ε₂, with the free electrons' part, is 0.83.", "Up to 8 eV, the mean ε₂ of the transitions between bands has local peaks of 0.46 at 1.8 eV and 2.5 at 4.3 eV. For light polarised in the direction in which the crystal conducts best, the ε₂ of the transitions between bands is already over 1 at 0.3 eV, the lowest energy that is looked at, so no onset is given. But it falls under 1 higher up. Counting only energies below 5 eV, it stays there longest from 0.43 eV, and that stretch ends at 3.28 eV. It stays under 1 from the plasmon up to 3.28 eV, which is a clear window of 1.19 eV.", "At 633 nm, by axis, ε is −0.47 + 0.93i at 56° from a, 3.6 + 0.17i along b and 4.1 + 0.34i at 33° from c. Depending on the polarisation, the reflectance runs from 10 to 31%, a contrast of 22 points by the unrounded values.", "Between 0.5 and 5 eV, a small sphere of it in water absorbs with its most prominent peak at 1.47 eV, where its cross-section for each volume is 97 μm² per μm³ and ε is −3.5 + 0.55i for the polarisation that absorbs most. The sphere's plasmon needs ε₁ near −3.5 and a small ε₂.", "From 0.3 eV, the lowest energy that is looked at, to 1.82 eV the crystal is hyperbolic: ε₁ is negative for one polarisation and positive for another, and in both larger in size than ε₂. The loss matters least at 1.15 eV, where ε is −9.0 + 0.81i at 56° from a and 3.6 + 0.02i along b. Its upper end is set by the negative ε₁, and just beyond it ε is −0.94 + 0.97i at 56° from a.", "Local fields would change ε most for light polarised perpendicular to its layers. Its free electrons move almost only along one direction. Such a metal often opens a gap by a Peierls distortion, which needs a larger cell or less symmetry than the relaxation allows.", "The remaining notes are on the crystal's structure and ground state.", "The ground state's bands, in r²SCAN+rVV10, touch or overlap only slightly, and that functional can close a real gap."]}, "run_times": {"this_property": ["r²SCAN+rVV10 single point with independent-particle optics (14 atoms, 96 k-points, 170 bands, k·p interpolation between the k-points): 46 s on 16 vCPUs (Intel Xeon)."]}}